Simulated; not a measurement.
{"formula": "Mn3Be2Si4", "space_group": "C2/c", "property": "electric field gradients and quadrupole couplings", "method": {"name": "r²SCAN", "program": "dft", "known_error": "In our tests on 74 crystals, none a known magnet or with a U, 83 quadrupole couplings lay typically 10% from the measured ones, but small ones can be far off, and in four salts with nearly degenerate d orbitals Fe's Mössbauer splittings were mostly 1.6 to 3 times too large."}, "notes": ["The gradients are for atoms at rest. Vzz is the tensor's principal value of largest size. A coupling is the size of eQVzz/h, for the isotope's tabulated quadrupole moment Q (Stone, IAEA, INDC(NDS)-0833, 2021). A site's number counts its element's sites in the structure's order.", "The remaining notes are on the crystal's structure and ground state.", "r²SCAN can give a metal moments that are too large, or that the real one lacks, and can choose the wrong order."], "caution": "Some of these results are doubtful; see the notes after them.", "values": {"sites": {"Mn1": {"Vzz_1e21_V_per_m2": -4.86, "asymmetry": 0.04, "isotope": "55Mn", "quadrupole_coupling_size_MHz": 38.8, "highest_NQR_line_MHz": 11.6}, "Mn2": {"Vzz_1e21_V_per_m2": -2.53, "asymmetry": 0.43, "isotope": "55Mn", "quadrupole_coupling_size_MHz": 20.2, "highest_NQR_line_MHz": 5.86}, "Be": {"Vzz_1e21_V_per_m2": -0.31, "asymmetry": 0.57, "isotope": "9Be", "quadrupole_coupling_size_MHz": 0.402, "highest_NQR_line_MHz": 0.212}, "Si1": {"Vzz_1e21_V_per_m2": -2.69, "asymmetry": 0.69}, "Si2": {"Vzz_1e21_V_per_m2": 3.11, "asymmetry": 0.92}}}, "structure": {"cell": {"a": 11.334, "b": 7.925, "c": 4.263, "beta": 101.16}, "sites": [["Mn", "4e", 0, 0.1233, 0.25], ["Mn", "8f", 0.1644, 0.3761, 0.0834], ["Be", "8f", 0.1044, 0.1251, 0.8073], ["Si", "8f", 0.0586, 0.3672, 0.5354], ["Si", "8f", 0.2132, 0.1189, 0.3535]], "relaxed_in": "r²SCAN", "starting_structure": "a calculated one from the Alexandria database"}, "ground_state": {"method": "r²SCAN", "program": "dft", "energy_above_hull_meV_per_atom": 47, "magnetic_order": "ferrimagnetic", "kind_of_order_is_decided_in_this_method": false}, "notes_on_the_results": {"notes": ["By Löwdin's projections, Mn1's d orbitals hold 6.11 electrons, and dxy + dx²−y² − (dxz + dyz)/2 − dz² is −0.16, with z along the axis of Vzz; Mn2's d orbitals hold 6.21 electrons, and dxy + dx²−y² − (dxz + dyz)/2 − dz² is −0.06, with z along the axis of Vzz. These counts move charge from anions to cations, so they compare only between sites with like neighbours, and to about 0.03 electron. A positive imbalance makes Vzz more positive, but uneven p orbitals, which aren't counted, often outweigh it.", "At Be, Si1 and Si2, a coarser mesh of k-points may change the gradient by up to a quarter, or by 0.04 × 10²¹ V/m² where it is small.", "The gradients are those of the magnetic state, whose order, uneven filling of the orbitals or slight distortion can give a site a gradient or an asymmetry that the structure's symmetry forbids. Where it makes a site's atoms differ, the largest is given. Vzz runs from −4.86 to −4.40 at Mn1, from −2.53 to −2.39 at Mn2, from −0.31 to −0.29 at Be and from −2.69 to −2.56 at Si1. An NQR line leaves out the hyperfine field of that order, which would split it.", "Where the asymmetry is near 1, Vzz's sign and axis say little.", "The remaining notes are on the crystal's structure and ground state.", "The magnetic order is undecided, since the lowest states are too close to rank with confidence."]}, "run_times": {"this_property": ["r²SCAN single point with electric field gradients, 2 runs (18 atoms, spin-polarised): 6.0 min (576 k-points) and 8.3 min (1,125 k-points) on 16 vCPUs (Intel Xeon).", "r²SCAN single point (18 atoms, 576 k-points, spin-polarised): 3.6 min on 16 vCPUs (Intel Xeon).", "Together these used 4.8 vCPU-hours."]}}